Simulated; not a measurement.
{"formula": "ZnSe", "space_group": "F-43m", "property": "the elastic constants, and the bulk, shear and Young's moduli", "method": {"name": "small strains, starting from the crystal as relaxed in rVV10", "program": "VASP 6.6.1", "run_in": "rVV10", "as_run": ["VASP strained the relaxed crystal, in rVV10."], "in_general": "The cell is strained slightly along each independent direction, its atoms are relaxed, and the elastic constants are read from the stresses, in the ground state's own method and magnetic order. The moduli are Hill's means for a dense polycrystal at 0 K. They say how a perfect crystal gives at first, and nothing of when it yields or breaks. Our DFT code, VASP or ABINIT gives the forces and stresses, and our own scripts fit the constants to them. Outside our DFT code they also relax the atoms, and they correct VASP's stress for its cutoff."}, "notes": ["VASP strained the relaxed crystal, in rVV10."], "structure": {"cell": {"a": 5.763}, "sites": [["Zn", "4a", 0, 0, 0], ["Se", "4c", 0.25, 0.25, 0.25]], "relaxed_in": "rVV10", "starting_structure": "a measured one from the Crystallography Open Database"}, "values": {"bulk_modulus_in_GPa": 57, "shear_modulus_in_GPa": 26, "Young's_modulus_in_GPa": 67}, "notes_on_the_results": {"notes": ["Elastic constants in GPa (atoms relaxed under strains of about 1%): C₁₁ = 77.8, C₁₂ = 46.0, C₄₄ = 35.4.", "A polycrystal, by Hill's mean: bulk modulus 56.6 GPa, shear modulus 25.6 GPa, Young's modulus 66.8 GPa, Poisson's ratio 0.30."]}, "run_times": {"this_calculation": ["The learned potential PET-OMat, finite-difference Hessian to precondition DFT's relaxation, 2 runs (2 atoms): 10 to 12 s each on 4 vCPUs (AMD EPYC).", "VASP, rVV10 relaxation in a fixed cell for the elastic constants, 2 runs (2 atoms, 10×10×10 k-mesh, 2 steps): 47 to 74 s each on 16 vCPUs (AMD EPYC).", "Together these used 34 vCPU-minutes."]}}